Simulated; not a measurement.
{"formula": "Li2O", "space_group": "Pnma", "property": "point defect", "of": {"defect": "O vacancy"}, "method": {"name": "r²SCAN supercell at one k-point, searched from several starting structures in PBEsol, corrected for its size, and set against HSE06's band edges", "program": "VASP 6.6.1, with our DFT code for the band edges and the permittivity, and pydefect 0.10.1 for the correction", "known_error": "Seven anion vacancies' levels were 0.6 eV from measured ones on average; formation energies were 0.5 eV off for Schottky and Frenkel pairs, nearly all in halides, and a like calculation of neutral oxygen vacancies was 0.8 eV off."}, "notes": ["Charges from +2 to −4 were calculated, in a supercell of 96 atoms whose images lie 9.9 Å apart. There, at one mean-value k-point, away from Γ, VASP relaxed 16 defect structures with PBEsol, and then, with r²SCAN, the best at each charge that the defect held. A relaxation stops, often at its first step in the second functional, once it is predicted to gain under 4 meV more in the first or 8 meV in the second, and that gain is counted. One that runs out of steps may have up to 50 meV left. The size correction (after Kumagai and Oba) uses a static permittivity of 11.6 to 14.8 by axis.", "Only the nearest neighbours are listed, so longer bonds may be left out.", "The remaining notes are on the crystal's structure and ground state.", "The gap in r²SCAN is typically 20 to 30% too narrow, by our tests."], "caution": "Some of these results are doubtful; see the notes after them.", "values": {"stable_charges": null, "transition_levels": null, "formation_energy_with_fermi_level_at_valence_band_top_eV": null, "formation_energy_with_fermi_level_in_mid_gap_eV": null}, "structure": {"cell": {"a": 5.054, "b": 3.089, "c": 5.813}, "sites": [["Li", "4c", 0.011, 0.25, 0.159], ["Li", "4c", 0.141, 0.25, 0.5799], ["O", "4c", 0.2541, 0.25, 0.9005]], "relaxed_in": "r²SCAN", "starting_structure": "a calculated one from the Materials Cloud three-dimensional crystals database, as copied in the data set Massive Atomic Diversity"}, "ground_state": {"method": "r²SCAN", "program": "our DFT code", "energy_above_hull_meV_per_atom": 89, "magnetic_order": "none"}, "notes_on_the_results": {"notes": ["The band edges are HSE06's, by our DFT code, 7.5 eV apart. Aligned by the mean electrostatic potential, HSE06's valence-band top lies 0.83 eV below r²SCAN's, and its conduction-band bottom 0.07 eV above r²SCAN's, whose gap is 6.59 eV with the supercell's settings. Unless it is said below, a deep level stays put while those edges move, so its depth changes by that edge's shift.", "The defect's levels aren't settled, since at a charge of −3 and −4 the whole cell rearranged. Started from the same rearrangement, the perfect supercell gains nothing that matters in PBEsol, so the rearrangement is the defect's own, and reaches too far for this cell.", "The study goes on without counting those runs of the defect, so none of the numbers below is settled. That leaves no calculated state at a charge of −3 and −4, though one there may be stable. It may lie far lower, so any formation energy below may be far too high, and any charge beyond those that were calculated is a guess. As the Fermi level rises through the gap, the defect's charge goes from +2 to +1, then 0, then −1, then −2. (+2/+1) lies 2.64 eV above the valence-band top and 4.85 eV below the conduction-band bottom. (+1/0) lies 3.95 eV above the valence-band top and 3.54 eV below the conduction-band bottom. (0/−1) lies 6.88 eV above the valence-band top and 0.61 eV below the conduction-band bottom. (−1/−2) lies 7.02 eV above the valence-band top and 0.47 eV below the conduction-band bottom.", "At a charge of +2, its 7 nearest Li (at first 1.94 to 2.07 Å away) move about 0.3 Å outwards. At a charge of +1, with one unpaired electron, its 7 nearest Li (at first 1.94 to 2.07 Å away) move about 0.15 Å outwards. At a charge of 0, its 7 nearest Li (at first 1.94 to 2.07 Å away) move about 0.1 Å outwards. At a charge of −1, with one unpaired electron and 54% of the atoms' spin on five Li, its 7 nearest Li (at first 1.94 to 2.07 Å away) move by up to 0.2 Å outwards and 0.2 Å inwards. At a charge of −2, one O atom nearby moves 1.0 Å away from the site, and then has 7 Li at 1.78 to 1.95 Å.", "Formation energy, not settled: 1.34 eV with the Fermi level in mid-gap (−5.05 eV at the valence-band top and 0.47 eV at the conduction-band bottom), under the conditions of growth that favour the defect most, with a chemical potential, counted from the element at 0 K, of −5.68 eV for O, in equilibrium with elemental Li. Under the conditions that favour it least, it costs 4.58 eV more. Where the energy is below zero, the defect would form until it had moved the Fermi level.", "At a charge of 0 the defect can capture a hole from the valence-band top, which frees 3.95 eV. Its luminescence isn't settled, since its levels aren't, so these numbers are only for information. The atoms then move, by 1.2 amu^½ Å in mass-weighted distance, and give 1.17 eV to phonons, so the emission peaks at 2.78 eV. Of that relaxation, 0.59 eV is the correction for the cell's size, mostly for the ions' polarisation beyond it. The motion and its forces are only those within the cell. By the forces that set off that motion, the phonons' mean energy is 77 meV, and so the Huang–Rhys factor is 15. That makes the band 0.71 eV wide at half its height in the cold, and 0.74 eV at 300 K. The two states' parabolas cross 1.6 eV up, which is the classical barrier to capture without light. Any error in HSE06's gap passes into these energies.", "At a charge of −3 and −4 at least one starting structure didn't settle, or rearranged the whole cell, and is left out.", "These further numbers aren't settled. States at a charge of −3 and −4 aren't counted, since the whole cell rearranged. If they are counted, then by r²SCAN's own states, at +2, +1, 0, −1, −2, −3 and −4, (0/−4) lies 0.78 eV below the conduction-band bottom, and the uncounted state at a charge of −3 misses being stable by 0.20 eV.", "The remaining notes are on the crystal's structure and ground state.", "The crystal lies 89 meV per atom above another structure of this formula, a measured one (COD 4121514) in space group Fm-3m."]}, "run_times": {"this_property": ["Our DFT code, r²SCAN single point (12 atoms, 108 k-points): 5 s on 4 vCPUs (AMD EPYC).", "Our DFT code, HSE06 single point (12 atoms, 72 k-points): 8 s on 16 vCPUs (AMD EPYC).", "Our DFT code, r²SCAN single point with band energies (12 atoms, 250 k-points, bands at 4 k-points): 6 s on 4 vCPUs (AMD EPYC).", "Our DFT code, r²SCAN DFPT Γ-point phonons, permittivity and Born charges with their ground state (12 atoms, 108 k-points, further k-points of its own for the field's response): 8 s on 16 vCPUs (AMD EPYC).", "pydefect, finite-size charge corrections, 21 runs: 1 to 3 s each on 4 vCPUs (AMD EPYC), summing to 38 s.", "Its runs, timed or not, include those on the perfect crystal, and any on an element, but not those behind its hull of competing phases."]}}